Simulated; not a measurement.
{"formula": "MgNb3Ir4", "space_group": "P4/mmm", "property": "relaxed structure and formation energy", "method": {"name": "r²SCAN", "program": "dft", "known_error": "On alloys and other crystals with few anions or none in our tests, it missed measured formation enthalpies by 0.05 eV per atom and volumes by 1.5% on average. Its competing phases and elements may have used any of our builds. Put on one zero, their energies agreed within 0.13 meV per atom in nine of ten, but about one magnetic run in fifty ended in another state."}, "notes": ["A learned potential took the relaxation's first steps, and DFT finished it. No distortion of lower symmetry was looked for, except any that an order of spins or orbitals brings, so the crystal may be unstable against one.", "The values with spin–orbit coupling rest on a further run, with no atom moved. All the others leave it out.", "The hull is built from a list of measured and predicted phases of these elements, in the same method. Most of those were relaxed by a learned potential and then loosely by DFT, which in a few left the potential's cell as it was.", "In our tests the cohesive energies of 22 transition metals missed by 0.4 eV per atom on average, and a compound carries its elements' errors in proportion.", "The states at the Fermi level are averaged over about 0.1 eV.", "A label such as Nb1 counts that element's sites, in the structure's order.", "The formation energy is relative to hcp Mg, bcc Nb and fcc Ir.", "Our list of phases has no other structure of this formula, so none was compared."], "structure": {"cell": {"a": 2.915, "c": 14.755}, "sites": [["Mg", "1a", 0, 0, 0], ["Nb", "1b", 0, 0, 0.5], ["Nb", "2g", 0, 0, 0.2415], ["Ir", "2h", 0.5, 0.5, 0.122], ["Ir", "2h", 0.5, 0.5, 0.3716]], "relaxed_in": "r²SCAN", "before_relaxation": {"source": "a calculated one from the Alexandria database", "space_group": "P4/mmm", "cell": {"a": 2.928, "c": 14.973}, "sites": [["Mg", "1a", 0, 0, 0], ["Nb", "1b", 0, 0, 0.5], ["Nb", "2g", 0, 0, 0.2429], ["Ir", "2h", 0.5, 0.5, 0.1231], ["Ir", "2h", 0.5, 0.5, 0.3722]]}}, "values": {"formation_energy_eV_per_atom": -0.55, "energy_above_hull_meV_per_atom": 37, "cohesive_energy_eV_per_atom": 6.74, "band_gap_eV": 0.0, "states_at_fermi_level_per_eV_per_atom": 0.82, "unenhanced_sommerfeld_coefficient_mJ_per_K2_per_mol_of_atoms": 1.94, "density_g_per_cm3": 14.19, "volume_Å3_per_atom": 15.68, "magnetic_order": "none", "formation_energy_with_spin_orbit_eV_per_atom": -0.543, "band_gap_with_spin_orbit_eV": 0.0, "states_at_fermi_level_with_spin_orbit_per_eV_per_atom": 0.83, "dimensions_of_bonding": 3, "is_polar": false, "nearest_neighbours_Å": {"Nb–Ir": 2.71, "Mg–Ir": 2.74}, "neighbours": {"Mg": "8 Ir at 2.74 Å and 4 Mg at 2.92 Å [cuboctahedron]", "Nb1": "8 Ir at 2.80 Å and 4 Nb at 2.92 Å [cuboctahedron]", "Nb2": "8 Ir (4 at 2.71 and 4 at 2.82 Å) and 4 Nb at 2.92 Å [cuboctahedron]", "Ir1": "4 Nb at 2.71 Å, 4 Mg at 2.74 Å and 4 Ir at 2.92 Å [cuboctahedron]", "Ir2": "8 Nb (4 at 2.80 and 4 at 2.82 Å) and 4 Ir at 2.92 Å [cuboctahedron]"}, "shortest_distances_of_other_pairs_Å": {"Mg–Nb": 3.56}, "lowest_mixture_of_other_formulas": [{"formula": "NbIr", "space_group": "Cmcm", "share_of_atoms": 0.625, "formation_energy_eV_per_atom": -0.59}, {"formula": "Mg2NbIr3", "space_group": "Cmmm", "share_of_atoms": 0.375, "formation_energy_eV_per_atom": -0.582, "structure_is_from": "Alexandria"}], "energy_above_that_mixture_meV_per_atom": 37}, "notes_on_the_results": {"notes": ["No lower state came from starting with parallel or opposed spins."]}, "run_times": {"relaxation_and_ground_state": ["The learned potential PET-MAD, first guess at the structure, which DFT may not use (8 atoms): 17 s on 4 vCPUs (AMD EPYC).", "r²SCAN single point, 18 runs: from 7 s (8 atoms, 288 k-points, light settings) to 29 s (16 atoms, 144 k-points, spin-polarised, light settings) on 4 vCPUs (AMD EPYC), summing to 4.6 min.", "r²SCAN single point, 2 runs (16 atoms, 144 k-points, spin-polarised, light settings): 11 to 15 s each on 16 vCPUs (AMD EPYC).", "r²SCAN relaxation (8 atoms, 324 k-points, 6 steps): 19 s on 4 vCPUs (AMD EPYC).", "r²SCAN single point with band energies (8 atoms, 392 k-points, bands at 175 k-points): 20 s on 4 vCPUs (AMD EPYC).", "r²SCAN single point with density of states (8 atoms, 162 k-points, 1,296-point k-mesh for the density of states): 15 s on 4 vCPUs (AMD EPYC).", "r²SCAN+SOC single point with density of states (8 atoms, 162 k-points, 1,296-point k-mesh for the density of states): 17 s on 16 vCPUs (AMD EPYC).", "Together these used 35 vCPU-minutes."]}}